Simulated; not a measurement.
{"formula": "ScMg2Al", "space_group": "Pmmm", "property": "relaxed structure and formation energy", "method": {"name": "r²SCAN", "program": "dft", "known_error": "On alloys and other crystals with few anions or none in our tests, it missed measured formation enthalpies by 0.05 eV per atom and volumes by 1.5% on average. Its competing phases and elements may have used any of our builds. Put on one zero, their energies agreed within 0.13 meV per atom in nine of ten, but about one magnetic run in fifty ended in another state."}, "notes": ["A learned potential took the relaxation's first steps, and DFT finished it. No distortion of lower symmetry was looked for, except any that an order of spins or orbitals brings, so the crystal may be unstable against one.", "The hull is built from a list of measured and predicted phases of these elements, in the same method. Most of those were relaxed by a learned potential and then loosely by DFT, which in a few left the potential's cell as it was.", "In our tests the cohesive energies of 22 transition metals missed by 0.4 eV per atom on average, and a compound carries its elements' errors in proportion.", "The states at the Fermi level are averaged over about 0.1 eV.", "A label such as Mg1 counts that element's sites, in the structure's order.", "The formation energy is relative to hcp Sc (ferromagnetic in r²SCAN, unlike the real metal; the moments lower that metal by about 40 meV per Sc atom), hcp Mg and fcc Al.", "Our list of phases has no other structure of this formula, so none was compared."], "values": {"formation_energy_eV_per_atom": -0.2, "energy_above_hull_meV_per_atom": 39, "cohesive_energy_eV_per_atom": 2.96, "band_gap_eV": 0.0, "states_at_fermi_level_per_eV_per_atom": 0.43, "unenhanced_sommerfeld_coefficient_mJ_per_K2_per_mol_of_atoms": 1.01, "density_g_per_cm3": 2.44, "volume_Å3_per_atom": 20.51, "magnetic_order": "none", "dimensions_of_bonding": 3, "is_polar": false, "nearest_neighbours_Å": {"Mg–Mg": 2.99, "Sc–Al": 2.99}, "neighbours": {"Sc": "4 Al at 2.99 Å and 8 Mg (4 at 3.05 and 4 at 3.20 Å) [cuboctahedron]", "Mg1": "4 Mg at 2.99 Å, 4 Sc at 3.05 Å and 4 Al at 3.20 Å [cuboctahedron]", "Mg2": "4 Mg at 2.99 Å, 4 Al at 3.05 Å and 4 Sc at 3.20 Å [cuboctahedron]", "Al": "4 Sc at 2.99 Å and 8 Mg (4 at 3.05 and 4 at 3.20 Å) [cuboctahedron]"}, "lowest_mixture_of_other_formulas": [{"formula": "ScAl", "space_group": "Pbam", "share_of_atoms": 0.5, "formation_energy_eV_per_atom": -0.479, "structure_is_from": "OQMD"}, {"formula": "Mg", "share_of_atoms": 0.5}], "energy_above_that_mixture_meV_per_atom": 39}, "structure": {"cell": {"a": 4.016, "b": 4.441, "c": 4.601}, "sites": [["Sc", "1a", 0, 0, 0], ["Mg", "1d", 0.5, 0, 0.5], ["Mg", "1g", 0, 0.5, 0.5], ["Al", "1f", 0.5, 0.5, 0]], "relaxed_in": "r²SCAN", "before_relaxation": {"source": "a calculated one from the Alexandria database", "space_group": "Pmmm", "cell": {"a": 4.057, "b": 4.434, "c": 4.595}, "sites": [["Sc", "1a", 0, 0, 0], ["Mg", "1d", 0.5, 0, 0.5], ["Mg", "1g", 0, 0.5, 0.5], ["Al", "1f", 0.5, 0.5, 0]]}}, "notes_on_the_results": {"notes": ["The relaxed crystal is itself among the listed phases, one from Alexandria.", "No lower state came from starting with parallel or opposed spins."]}, "run_times": {"relaxation_and_ground_state": ["The learned potential PET-MAD, first guess at the structure, which DFT may not use (4 atoms): 24 s on 4 vCPUs (AMD EPYC).", "r²SCAN single point, 10 runs: from 3 s (4 atoms, 384 k-points, light settings) to 9 s (4 atoms, 420 k-points, spin-polarised, light settings) on 4 vCPUs, summing to 62 s.", "r²SCAN relaxation (4 atoms, 432 k-points, 7 steps): 8 s on 4 vCPUs (Intel Xeon 6975P-C).", "r²SCAN relaxation (4 atoms, 2,640 k-points, 6 steps): 16 s on 16 vCPUs (AMD EPYC).", "r²SCAN single point with band energies (4 atoms, 504 k-points, bands at 450 k-points): 12 s on 4 vCPUs (Intel Xeon 6975P-C).", "Together these used 11 vCPU-minutes."]}}